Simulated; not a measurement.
{"formula": "ThP2O7", "space_group": "Pa-3", "property": "band gap under pressure", "method": {"name": "r²SCAN, from cells of slightly less and more volume with the shape and atoms relaxed, at 0 K", "program": "dft", "known_error": "In our tests of r²SCAN on nine mostly stiff crystals without moments, the gap's dE/d ln V was on average 1.0 eV from the measured one and its dE/dP 7 meV per GPa, though a soft crystal's error per GPa can be many times that."}, "notes": ["The slopes leave out spin–orbit coupling, which can change them.", "The remaining notes are on the crystal's structure and ground state.", "A real form can lie above another if it is made at high pressure or temperature. DFT can also misrank two forms, as r²SCAN puts rutile above anatase, and hcp Co above bcc.", "The gap in r²SCAN is typically 20 to 30% too narrow, by our tests."], "values": {"gap_slope_with_pressure_meV_per_GPa": 93.2, "gap_slope_with_log_volume_eV": -10.7, "least_direct_gap_slope_with_log_volume_eV": -10.6, "hydrostatic_bulk_modulus_GPa": 115}, "structure": {"cell": {"a": 8.983}, "sites": [["Th", "4a", 0, 0, 0], ["P", "8c", 0.3988, 0.3988, 0.3988], ["O", "4b", 0.5, 0.5, 0.5], ["O", "24d", 0.0557, 0.7392, 0.4291]], "relaxed_in": "r²SCAN", "starting_structure": "a calculated one from the Materials Project"}, "ground_state": {"method": "r²SCAN", "program": "dft", "energy_above_hull_meV_per_atom": 19, "band_gap_eV": 6.08, "band_gap_with_spin_orbit_eV": 6.07, "magnetic_order": "none"}, "notes_on_the_results": {"notes": ["With 2% less and more volume (steps of 0.02 in ln V), and the shape and atoms relaxed, the pressure changes by +2.32 and −2.26 GPa, which is a bulk modulus of 115 GPa.", "The r²SCAN gap changes by +206 meV when squeezed and by −221 meV when stretched, so dE/d ln V is −10.69 eV and dE/dP is 93.2 meV per GPa.", "The least direct gap changes by +204 meV when squeezed and by −221 meV when stretched, so its dE/d ln V is −10.62 eV and its dE/dP is 92.7 meV per GPa.", "The remaining notes are on the crystal's structure and ground state.", "Another structure of this formula, one built by analogy with a form of UP₂O₇, in space group P2_12_12_1, lies 7 meV per atom below the crystal."]}, "run_times": {"this_property": ["r²SCAN relaxation in a fixed cell, 3 runs (40 atoms, 54 k-points): from 16 s (2 steps) to 30 s (5 steps) on 16 vCPUs (AMD EPYC), summing to 71 s.", "r²SCAN single point with band energies, 3 runs (40 atoms, 3×3×3 k-mesh, bands at 8 k-points): 10 to 12 s each on 16 vCPUs (AMD EPYC), summing to 33 s.", "Together these used 28 vCPU-minutes."]}}